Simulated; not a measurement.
{"formula": "ZnSe", "space_group": "P6_3mc", "property": "point defect", "of": {"defect": "Li on Zn's site"}, "method": {"name": "r²SCAN supercell at one k-point, searched from several starting structures in PBEsol, corrected for its size, and set against HSE06's band edges", "program": "VASP 6.6.1, with our DFT code for the band edges and the permittivity, and pydefect 0.10.1 for the correction", "known_error": "Twenty-four acceptors' levels were 0.26 eV from measured ones on average, and mostly too deep; formation energies were 0.5 eV off for Schottky and Frenkel pairs, nearly all in halides, and a like calculation of neutral oxygen vacancies was 0.8 eV off."}, "notes": ["Charges from +1 to −1 were calculated, in a supercell of 48 atoms whose images lie 10.4 Å apart. There, at one mean-value k-point, away from Γ, VASP relaxed seven defect structures with PBEsol, and then, with r²SCAN, the best at each charge that the defect held. A relaxation stops, often at its first step in the second functional, once it is predicted to gain under 4 meV more in the first or 8 meV in the second, and that gain is counted. One that runs out of steps may have up to 50 meV left. The size correction (after Kumagai and Oba) uses a static permittivity of 9.1 to 9.6 by axis.", "The remaining notes are on the crystal's structure and ground state.", "The gap in r²SCAN is typically 20 to 30% too narrow, by our tests."], "caution": "Some of these results are doubtful; see the notes after them.", "structure": {"cell": {"a": 4, "c": 6.57}, "sites": [["Zn", "2b", "1/3", "2/3", 0], ["Se", "2b", "1/3", "2/3", 0.374]], "relaxed_in": "r²SCAN", "starting_structure": "a measured one from the Crystallography Open Database"}, "values": {"host_band_gap_eV": 2.46, "stable_charges": [0, -1], "transition_levels": [{"charges": "0/-1", "above_valence_band_eV": 0.11, "below_conduction_band_eV": 2.35, "kind": "shallow acceptor"}], "formation_energy_with_fermi_level_at_valence_band_top_eV": {"+1": 1.41, "0": 1.04, "-1": 1.15}, "formation_energy_with_fermi_level_in_mid_gap_eV": -0.08, "growth_for_these_energies": {"favours_the_defect": "most", "chemical_potentials_from_elements_at_0_K_eV": {"Li": -2.14, "Zn": -1.69}, "in_equilibrium_with": ["elemental Se", "solid Li₂Se from the Materials Project"]}}, "measured": ["Measured on ZnSe (F-43m): defect level above the valence band 114 meV (for Li, acceptor, cation site).", "Measured on ZnSe (F-43m): defect level above the valence band 0.114 eV (for Li, acceptor).", "Measured on ZnSe (F-43m): defect level above the valence band 114 meV (for Li, acceptor, ground state).", "Measured on ZnSe (phase not stated): defect level above the valence band 110 meV (for Li, 77 K, acceptor, ion-implanted, from free-to-acceptor emission, photoluminescence)."], "ground_state": {"method": "r²SCAN", "program": "our DFT code", "energy_above_hull_meV_per_atom": 0, "magnetic_order": "none"}, "notes_on_the_results": {"notes": ["Aligned by the mean electrostatic potential, HSE06's valence-band top lies 0.33 eV below r²SCAN's, and its conduction-band bottom 0.21 eV above r²SCAN's, whose gap is 1.92 eV with the supercell's settings. Unless it is said below, a deep level stays put while those edges move, so its depth changes by that edge's shift.", "The level (0/−1) is shallow: no deeper state of its hole was found by a search that began in PBEsol, and a hydrogen-like model with a calculated band mass of 0.67 free-electron masses binds it by roughly 0.11 eV. No positive state was found to be stable in the gap (though the crossing (+1/−1) lies only 0.13 eV inside the valence band).", "At a charge of −1, it has 4 Se at 2.48 Å, where Zn had 4 Se at 2.45 Å.", "At a charge of +1 it or the atoms near it can rearrange, but the best such structure that was found misses being stable by 0.37 eV where it comes nearest: it has 4 Se at 2.37 to 2.52 Å, where Zn had 4 Se at 2.45 Å, and lies 0.5 Å off the site, and 2 Se atoms have moved 0.8 Å off their sites.", "With the Fermi level less than 1.31 eV below the conduction-band bottom its energy is below zero, so it would form until it had pushed the Fermi level back.", "Only the nearest neighbours are listed, so longer bonds may be left out. HSE06 often makes so wide a gap too narrow, by a few tenths of an eV or, in the widest, by over 2 eV, so levels may lie further from one edge or both than is given, and one just inside the true gap may be missed. The edges' error also passes into the formation energies of charged states, and of those with a shallow or localised carrier.", "Another form of this crystal is 4 meV per atom lower, so this one may be unstable to a distortion that this supercell can't hold."]}, "run_times": {"this_property": ["Our DFT code, r²SCAN single point (4 atoms, 144 k-points): 6 s on 4 vCPUs (AMD EPYC).", "Our DFT code, HSE06 single point (4 atoms, 144 k-points): 9 s on 16 vCPUs (AMD EPYC).", "Our DFT code, r²SCAN single point with band energies (4 atoms, 245 k-points, bands at 4 k-points): 7 s on 4 vCPUs (AMD EPYC).", "Our DFT code, r²SCAN DFPT Γ-point phonons, permittivity and Born charges with their ground state (4 atoms, 196 k-points, further k-points of its own for the field's response): 37 s on 4 vCPUs (AMD EPYC).", "pydefect, finite-size charge corrections, 6 runs: 2 to 3 s each on 4 vCPUs (Intel Xeon), summing to 13 s.", "Its runs, timed or not, include those on the perfect crystal, and any on an element, but not those behind its hull of competing phases."]}}